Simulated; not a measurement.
{"formula": "PdPt3S4", "space_group": "P4_2/m", "property": "orbital make-up of the electronic states", "method": {"name": "r²SCAN, with Löwdin's projections of the states", "program": "our DFT code", "known_error": "In our tests on 61 crystals, our DFT code and VASP agreed within 0.05 eV on a centre and 1 point on a share nine times in ten, but another choice of orbitals often changes a share by 10 to 60% of itself, and typically moves a centre by 0.1 eV, or by 0.3 for an early metal's d and 0.7 for a metal's p."}, "notes": ["Our DFT code projects the states on free atoms' orbitals, made orthogonal by Löwdin's method, and our own script averages over energy, so counts and shares are approximate.", "A shell's centre is the mean energy of the middle 80% of its filled states, over all its element's atoms, and its marks are the means around their 10% and 90% points. Its count includes its share of the bonds, so a formally empty shell has one too.", "Energies are from the valence-band top, and states are counted down to −12 eV, or −17 for S 3p. A shell may have gaps between its marks, so its centre is a mean and needn't be a level. Weight in a distant band can pull a mark far out, and the centre too.", "The shares of the highest filled and the lowest empty state are means over any states that are degenerate with them. Those within 0.3 eV can differ, since a flatter band nearby can outweigh that state.", "The rest of the states lies in shells that aren't named, such as most elements' outer s, or in no orbital, as between the atoms. Most metals' empty p shells aren't projected on, so their neighbours' counts and shares take in part of that weight.", "These states are calculated without spin–orbit coupling, which would split Pt 5d.", "The remaining notes are on the crystal's structure and ground state.", "With spin–orbit coupling a gap in r²SCAN is usually too narrow, so it needn't be nearer the real one than the gap without."], "caution": "The crystal's structure or ground state is in some doubt; see the notes after the results.", "values": {"filled_shells": {"Pd 4d": {"electrons_per_atom": 8.9, "centre_eV": -2.73, "lower_mark_eV": -5.8, "upper_mark_eV": -1.1}, "Pt 5d": {"electrons_per_atom": 8.7, "centre_eV": -2.95, "lower_mark_eV": -6.2, "upper_mark_eV": -1.0}, "S 3p": {"electrons_per_atom": 4.4, "centre_eV": -4.65, "lower_mark_eV": -7.1, "upper_mark_eV": -1.1}}, "shares_within_0.3_eV_of_the_valence_band_top_percent": {"Pt 5d": 76, "S 3p": 11, "Pd 4d": 2, "the rest": 11}, "shares_within_0.3_eV_of_the_conduction_band_bottom_percent": {"Pt 5d": 45, "S 3p": 26, "Pd 4d": 9, "the rest": 19}, "shares_of_the_highest_filled_state_percent": {"Pt 5d": 74, "S 3p": 15, "Pd 4d": 2, "the rest": 9}, "shares_of_the_lowest_empty_state_percent": {"Pt 5d": 61, "S 3p": 23, "the rest": 16}}, "structure": {"cell": {"a": 6.442, "c": 6.615}, "sites": [["Pd", "2c", 0, 0.5, 0], ["Pt", "2e", 0, 0, 0.25], ["Pt", "4j", 0.4724, 0.2565, 0], ["S", "8k", 0.1958, 0.3055, 0.2279]], "relaxed_in": "r²SCAN", "starting_structure": "a calculated one, made by putting other elements into a structure from the Materials Project or the Crystallography Open Database and relaxing it with the learned potential PET-OMat"}, "ground_state": {"method": "r²SCAN", "program": "our DFT code", "energy_above_hull_meV_per_atom": 23, "magnetic_order": "none"}, "notes_on_the_results": {"notes": ["The remaining notes are on the crystal's structure and ground state.", "In r²SCAN, a gap as narrow as this crystal's is often half the real one, or less."]}, "run_times": {"this_property": ["Our DFT code, r²SCAN single point with density of states (16 atoms, 5×5×5 k-mesh, 9×9×9 k-mesh for the density of states): 19 s on 16 vCPUs (AMD EPYC)."]}}